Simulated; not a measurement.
{"formula": "C24H24Cl2CuN8O10", "space_group": "P-1", "property": "orbital make-up of the electronic states", "method": {"name": "r²SCAN+rVV10, with Löwdin's projections of the states", "program": "our DFT code", "known_error": "In our tests on 61 crystals, our DFT code and VASP agreed within 0.05 eV on a centre and 1 point on a share nine times in ten, but another choice of orbitals often changes a share by 10 to 60% of itself, and typically moves a centre by 0.1 eV, or by 0.3 for an early metal's d and 0.7 for a metal's p."}, "notes": ["Our DFT code projects the states on free atoms' orbitals, made orthogonal by Löwdin's method, and our own script averages over energy, so counts and shares are approximate.", "A shell's centre is the mean energy of the middle 80% of its filled states, over all its element's atoms, and its marks are the means around their 10% and 90% points. Its count includes its share of the bonds, so a formally empty shell has one too.", "Energies are from the valence-band top, and states are counted down to −12 eV. A shell may have gaps between its marks, so its centre is a mean and needn't be a level. Weight in a distant band can pull a mark far out, and the centre too.", "The shares of the highest filled and the lowest empty state are means over any states that are degenerate with them. Those within 0.3 eV can differ, since a flatter band nearby can outweigh that state.", "The rest of the states lies in shells that aren't named, such as most elements' outer s, or in no orbital, as between the atoms. Most metals' empty p shells aren't projected on, so their neighbours' counts and shares take in part of that weight.", "The remaining notes are on the crystal's structure and ground state.", "Without a U, the gap in r²SCAN+rVV10 of a compound with moments on an open d shell can be several times too narrow.", "r²SCAN+rVV10 can choose the wrong magnetic order, or give one to a crystal that really has none."], "caution": "Some of these results are doubtful; see the notes after them.", "values": {"filled_shells": {"Cu 3d": {"electrons_per_atom": 9.3, "centre_eV": -1.99, "lower_mark_eV": -4.4, "upper_mark_eV": -0.3}, "C 2p": {"electrons_per_atom": 2.7, "centre_eV": -5.22, "lower_mark_eV": -9.8, "upper_mark_eV": -1.5}, "O 2p": {"electrons_per_atom": 4.7, "centre_eV": -3.59, "lower_mark_eV": -8.1, "upper_mark_eV": -1.1}, "N 2p": {"electrons_per_atom": 3.3, "centre_eV": -5.16, "lower_mark_eV": -10.2, "upper_mark_eV": -1.4}, "H 1s": {"electrons_per_atom": 0.6, "centre_eV": -5.83, "lower_mark_eV": -10.1, "upper_mark_eV": -2.9}, "Cl 3p": {"electrons_per_atom": 1.4, "centre_eV": -8.09, "lower_mark_eV": -8.4, "upper_mark_eV": -6.1}}, "shares_within_0.3_eV_of_the_valence_band_top_percent": {"C 2p": 49, "N 2p": 24, "Cu 3d": 18, "O 2p": 4, "H 1s": 1, "the rest": 5}, "shares_within_0.3_eV_of_the_conduction_band_bottom_percent": {"Cu 3d": 58, "N 2p": 24, "C 2p": 3, "H 1s": 1, "the rest": 13}, "shares_of_the_highest_filled_state_percent": {"N 2p": 42, "Cu 3d": 31, "C 2p": 8, "H 1s": 2, "the rest": 17}, "shares_of_the_lowest_empty_state_percent": {"Cu 3d": 58, "N 2p": 24, "C 2p": 3, "H 1s": 1, "the rest": 13}, "other_spins_edge_below_the_valence_band_top_eV": 0.03, "other_spins_edge_above_the_conduction_band_bottom_eV": 0.65, "top_and_bottom_have_opposite_spins": true}, "structure": {"cell": {"a": 7.536, "b": 7.578, "c": 12.305, "alpha": 88.35, "beta": 83.86, "gamma": 75.53}, "sites": [["Cu", "1a", 0, 0, 0], ["C", "2i", 0.0131, 0.4073, 0.7748], ["C", "2i", 0.0179, 0.4231, 0.2782], ["C", "2i", 0.0741, 0.5871, 0.6207], ["C", "2i", 0.136, 0.1162, 0.798], ["C", "2i", 0.1958, 0.4298, 0.5717], ["C", "2i", 0.2261, 0.2656, 0.6231], ["C", "2i", 0.2338, 0.9261, 0.7967], ["C", "2i", 0.2645, 0.6612, 0.9002], ["C", "2i", 0.3527, 0.1959, 0.0391], ["C", "2i", 0.3648, 0.8368, 0.715], ["C", "2i", 0.3975, 0.5639, 0.8226], ["C", "2i", 0.4477, 0.6536, 0.729], ["O", "2i", 0.1036, 1.0041, 0.3361], ["O", "2i", 0.2385, 0.0815, 0.0826], ["O", "2i", 0.253, 0.6993, 0.3755], ["O", "2i", 0.3568, 0.942, 0.4423], ["O", "2i", 0.4049, 0.8749, 0.253], ["N", "2i", 0.0188, 0.1822, 0.884], ["N", "2i", 0.0578, 0.6397, 0.1281], ["N", "2i", 0.1365, 0.2556, 0.7252], ["N", "2i", 0.1855, 0.8381, 0.8883], ["H", "2i", 0.0547, 0.7161, 0.5778], ["H", "2i", 0.1094, 0.305, 0.2374], ["H", "2i", 0.2188, 0.5987, 0.9749], ["H", "2i", 0.2663, 0.4393, 0.4914], ["H", "2i", 0.308, 0.3314, 0.0762], ["H", "2i", 0.2928, 0.0117, 0.1439], ["H", "2i", 0.3163, 0.1433, 0.5878], ["H", "2i", 0.3425, 0.2099, 0.9512], ["H", "2i", 0.4038, 0.9068, 0.6423], ["H", "2i", 0.4967, 0.1366, 0.0512], ["H", "2i", 0.4604, 0.4207, 0.8346], ["H", "2i", 0.4495, 0.4203, 0.3326], ["Cl", "2i", 0.2781, 0.88, 0.3529]], "relaxed_in": "r²SCAN+rVV10", "starting_structure": "a measured one from the Crystallography Open Database"}, "ground_state": {"method": "r²SCAN+rVV10", "program": "our DFT code", "energy_above_hull_meV_per_atom": 493, "magnetic_order": "ferromagnetic", "kind_of_order_is_decided_in_this_method": false}, "notes_on_the_results": {"notes": ["What a shell has below the lowest energy that is counted, as in the 2s bands of N, O and F, is left out, so its count can be short. That limit may run through a band here, so the marks and centres of N 2p and H 1s may depend on it.", "The remaining notes are on the crystal's structure and ground state.", "The magnetic order is undecided, since the lowest states are too close to rank with confidence. The spins lie 7.5 Å or more apart and hardly couple, so they would be paramagnetic at all but the lowest temperatures."]}, "run_times": {"this_property": ["Our DFT code, r²SCAN+rVV10 single point with density of states (69 atoms, 48 k-points, 320-point k-mesh for the density of states, spin-polarised): 5.3 min on 16 vCPUs (AMD EPYC)."]}}